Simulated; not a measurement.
{"formula": "FeS2", "space_group": "Pa-3", "property": "relaxed structure and ground state", "method": {"name": "r²SCAN", "program": "ABINIT 10.8.3", "in_general": "The crystal is relaxed with density functional theory in ABINIT, a plane-wave PAW code, using r²SCAN, a meta-GGA functional, with spin. DFT starts from a learned potential's guess (PET-MAD or PET-OMat) where that lies near the starting structure, and from the starting structure too where the guess goes far. A few collinear magnetic orders are tried wherever a moment survives, and the relaxation keeps the starting symmetry unless such an order lowers it. All this is at 0 K, for perfectly ordered crystals, without zero-point energy, spin–orbit coupling, a Hubbard U or long-range dispersion forces. ABINIT's PAW files are the JTH set, which was made with PBE."}, "structure": {"cell": {"a": 5.403}, "sites": [["Fe", "4a", 0, 0, 0], ["S", "8c", 0.3847, 0.3847, 0.3847]], "relaxed_in": "r²SCAN", "starting_structure": "a measured one from the Crystallography Open Database", "before_relaxation": {"space_group": "Pa-3", "cell": {"a": 5.418}, "sites": [["Fe", "4a", 0, 0, 0], ["S", "8c", 0.3848, 0.3848, 0.3848]]}}, "values": {"volume_Å3_per_atom": 13.15, "density_g_per_cm3": 5.05, "formation_energy_eV_per_atom": -0.505, "band_gap_eV": 0.86, "least_direct_gap_eV": 0.94, "magnetic_order": "none"}, "measured": ["Measured at 295 K: a = 5.418 Å (Zuñiga-Puelles et al., Dalton Transactions, 2019; COD 7700358). The relaxed volume is 0.8% smaller. In the measured cell, the relaxed fractional coordinates put every atom within 0.01 Å of its measured place."], "notes_on_the_results": {"notes": ["Relaxed FeS₂: space group Pa-3, 12 atoms in the primitive cell, 13.15 Å³ per atom, 5.05 g/cm³", "Neighbours: Fe has 6 S at 2.26 Å [FeS₆ octahedron, angles 86 to 94°]. S has 1 S at 2.16 Å and 3 Fe at 2.26 Å. The shortest Fe–Fe distance is 3.82 Å.", "Formation energy: −0.505 eV per atom, from ferromagnetic bcc Fe (space group Im-3m) and orthorhombic S₈ (space group Fddd).", "Magnetism: no moments. No lower state came from starting with parallel or opposed spins.", "Band gap (r²SCAN): 0.86 eV, indirect, from a point near k = (0.45, 0, 0) to Γ. The least direct gap is 0.94 eV, at Γ. Here k is in the reciprocal axes of the conventional cell."]}, "run_times": {"this_calculation": ["ABINIT, r²SCAN single point, 9 runs: from 49 s (12 atoms, 54 k-points, light settings) to 73 min (24 atoms, 4×4×4 k-mesh, spin-polarised, light settings) on 16 vCPUs, summing to 3.2 h.", "The learned potential PET-OMat, finite-difference Hessian to precondition DFT's relaxation (12 atoms): 9 s on 4 vCPUs (AMD EPYC).", "ABINIT, r²SCAN relaxation (12 atoms, 54 k-points, 3 steps): 2.0 min on 16 vCPUs (AMD EPYC).", "ABINIT, r²SCAN single point with band energies (12 atoms, 128 k-points, bands at 78 k-points): 3.7 min on 16 vCPUs (AMD EPYC).", "Together these used 53 vCPU-hours."]}}